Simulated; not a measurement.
{"formula": "RbBaFe2Cl8", "space_group": "C2/m", "property": "orbital make-up of the electronic states", "method": {"name": "r²SCAN+U+rVV10 (U = 2.5 eV on Fe), with Löwdin's projections of the states", "program": "our DFT code", "known_error": "In our tests on eleven compounds of Cr to Ni, VASP's U, which acts on other orbitals than our DFT code's, gave the d states 1 to 9 points more of the valence edge, in one made the lowest empty state another band's, and moved the d states' centre up by up to 0.4 eV and the anion's p down by up to 0.6 in the five where those were compared, while another choice of orbitals often changes a share by 10 to 60% of itself."}, "notes": ["Our DFT code projects the states on free atoms' orbitals, made orthogonal by Löwdin's method, and our own script averages over energy, so counts and shares are approximate.", "A shell's centre is the mean energy of the middle 80% of its filled states, over all its element's atoms, and its marks are the means around their 10% and 90% points. Its count includes its share of the bonds, so a formally empty shell has one too.", "Energies are from the Fermi level, and states are counted down to −12 eV, or −17 for Rb 4p, Ba 5p and Cl 3p. A shell may have gaps between its marks, so its centre is a mean and needn't be a level. Weight in a distant band can pull a mark far out, and the centre too.", "The U lowers the filled states of the shell that it acts on and raises the empty ones, so these figures depend on its size.", "Densities of states are of both spins, and are converged to about 5%, except beside narrow peaks and in dips. Those at the Fermi level are averaged over about 0.1 eV, so beside a steep edge they take in its tail.", "The empty d shell of Rb isn't projected on, though those of Ca, Sr and Ba are. So the other atoms' figures take in part of that weight, and can read up to about a fifth higher than they would beside one of those three.", "The rest of the states lies in shells that aren't named, such as most elements' outer s, or in no orbital, as between the atoms. Most metals' empty p shells aren't projected on, so their neighbours' counts and shares take in part of that weight.", "The empty d shell of Ba is projected on for the shares, and not for the counts.", "The d shell of Ba is wide enough to take in part of the neighbours' states, so its weight at the Fermi level can be too high.", "These states are calculated without spin–orbit coupling, which would split Ba 5p and Rb 4p.", "The remaining notes are on the crystal's structure and ground state.", "r²SCAN+U+rVV10 can choose the wrong magnetic order, or give one to a crystal that really has none."], "caution": "The crystal's structure or ground state is in some doubt; see the notes after the results.", "structure": {"cell": {"a": 9.822, "b": 7.043, "c": 10.502, "beta": 93.11}, "sites": [["Rb", "2a", 0, 0, 0], ["Ba", "2c", 0, 0, 0.5], ["Fe", "4i", 0.4272, 0, 0.7489], ["Cl", "4i", 0.3174, 0, 0.5503], ["Cl", "4i", 0.3259, 0, 0.9325], ["Cl", "8j", 0.0666, 0.2447, 0.7414]], "relaxed_in": "r²SCAN+U+rVV10 (U = 2.5 eV on Fe)", "starting_structure": "a calculated one from the Alexandria database"}, "values": {"filled_shells": {"Rb 4p": {"electrons_per_atom": 6.0, "centre_eV": -10.11, "lower_mark_eV": -10.2, "upper_mark_eV": -10.0}, "Ba 5p": {"electrons_per_atom": 6.0, "centre_eV": -12.7, "lower_mark_eV": -13.0, "upper_mark_eV": -12.6}, "Fe 3d": {"electrons_per_atom": 6.0, "centre_eV": -5.65, "lower_mark_eV": -6.7, "upper_mark_eV": -1.6}, "Cl 3p": {"electrons_per_atom": 5.7, "centre_eV": -3.04, "lower_mark_eV": -4.6, "upper_mark_eV": -2.0}}, "states_at_the_fermi_level_per_eV_per_atom": 0.72, "mean_states_per_eV_per_atom_in_ranges_from_the_fermi_level": {"−1.5 to 0 eV": 0.056, "−0.3 to 0 eV": 0.28, "0 to 0.3 eV": 0.28, "0 to 1.5 eV": 0.056}, "shares_at_the_fermi_level_percent": {"Fe 3d": 80, "Cl 3p": 18, "Ba 5d": 1, "the rest": 1}, "states_at_the_fermi_level_per_eV_per_atom_of_its_element": {"Ba 5d": 0.044, "Fe 3d": 3.5, "Cl 3p": 0.19}}, "ground_state": {"method": "r²SCAN+U+rVV10", "program": "our DFT code", "energy_above_hull_meV_per_atom": 105, "magnetic_order": "ferromagnetic", "kind_of_order_is_decided_in_this_method": false}, "notes_on_the_results": {"notes": ["Within 1.5 eV of the Fermi level the density of states, per eV and atom and averaged over about 0.1 eV, is highest (0.72) at the Fermi level. It stays above half of that from −0.13 to +0.08 eV. Unaveraged, it is under 0.002, as in a gap or a very light band, from about +0.12 to +1.57 eV.", "The remaining notes are on the crystal's structure and ground state.", "The crystal's relaxation moved far from the starting structure.", "The magnetic order is undecided, since the lowest states are too close to rank with confidence.", "The electrons with a U may settle in several states, and this is the lowest that a search found in this cell.", "The ground state's Fermi level lies about 0.1 eV above a gap of about 1.4 eV, with 1 electron between them for every 12 atoms, and less than 0.1 eV below a gap of about 1.5 eV, with 1 hole between them for every 12 atoms.", "The crystal comes out as a metal with its U, which suits insulators: a U favours moments, and an order of charges or orbitals that would open a gap can be missed."]}, "run_times": {"this_property": ["Our DFT code, r²SCAN+U+rVV10 single point with density of states, 2 runs (12 atoms, 144 k-points, 1,008-point k-mesh for the density of states, spin-polarised): 3.3 to 4.0 min each on 16 vCPUs (Intel Xeon).", "Of these, the runs added for the analysis of the shells (methods run: r²SCAN+U+rVV10) used 65 vCPU-minutes.", "Of these, the runs added for the analysis of the Fermi level (methods run: r²SCAN+U+rVV10) used 53 vCPU-minutes.", "A calculation may also rest on runs that weren't added for it."]}}